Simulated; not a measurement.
{"formula": "PdPt2Zn4", "space_group": "I4/mmm", "property": "plasma frequency and Fermi velocity", "method": {"name": "r²SCAN", "program": "The DFT code and BoltzTraP2 26.3.1", "known_error": "In our tests on 28 metals, its plasma frequencies missed the measured ones by 13% in the median and were mostly too high, most of all in the magnets Fe and FeSn, at 1.7 and 2.6 times the measured."}, "notes": ["BoltzTraP2 interpolated the bands from 9126 irreducible k-points. The sums over the Fermi surface are at 300 K, without spin–orbit coupling. The plasma frequency is Drude's, unscreened. All electrons are taken to have one mean free path λ, which isn't calculated. Correlations that make electrons heavier are left out."], "values": {"plasma_frequency_eV": 4.83, "rms_fermi_velocity_1e5_m_per_s": 7.61, "resistivity_times_mean_free_path_1e-16_ohm_m2": 18.8, "lowest_plasma_frequency_eV": 3.75, "highest_plasma_frequency_eV": 5.29, "resistivity_times_mean_free_path_along_best_axis_1e-16_ohm_m2": 15.6, "resistivity_times_mean_free_path_along_worst_axis_1e-16_ohm_m2": 32.1}, "structure": {"cell": {"a": 6.17, "c": 5.679}, "sites": [["Pd", "2a", 0, 0, 0], ["Pt", "4c", 0, 0.5, 0], ["Zn", "8f", 0.25, 0.25, 0.25]], "relaxed_in": "r²SCAN", "starting_structure": "a calculated one from the Alexandria database"}, "ground_state": {"method": "r²SCAN", "program": "dft", "energy_above_hull_meV_per_atom": 40, "magnetic_order": "none"}, "notes_on_the_results": {"notes": ["The plasma frequency is 5.29 eV in the ab plane and 3.75 along c, with a root mean square of 4.83. On their own k-mesh, these sums have 0.24 states per eV and atom at the Fermi level.", "The resistivity times λ is 15.6 × 10⁻¹⁶ Ω m² in the ab plane and 32.1 along c, with a harmonic mean of 18.8."]}, "run_times": {"this_property": ["r²SCAN single point with band energies, 2 runs (7 atoms, 8×8×8 k-mesh): 11 s (bands at 75 k-points) and 16 s (bands at 180 k-points) on 4 vCPUs (AMD EPYC).", "r²SCAN single point with band energies, 14 runs (7 atoms, 8×8×8 k-mesh): from 10 s (bands at 320 k-points) to 21 s (bands at 1,825 k-points) on 16 vCPUs (AMD EPYC), summing to 3.5 min.", "BoltzTraP2, band interpolation and Boltzmann transport, 5 runs (7 atoms, 4 bands): from 7 s (75 irreducible k-points) to 88 s (3,114 irreducible k-points) on 4 vCPUs (AMD EPYC), summing to 2.1 min.", "BoltzTraP2, band interpolation and Boltzmann transport (7 atoms, 4 bands, 9,126 irreducible k-points): 7.2 min on 32 vCPUs (AMD EPYC).", "Together these used 5.0 vCPU-hours."]}}